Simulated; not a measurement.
{"formula": "Cu2ZrSe3", "space_group": "C2/m", "property": "infrared spectrum", "method": {"name": "r²SCAN, from the harmonic vibrations at Γ and the Born charges", "program": "dft", "known_error": "In our tests of r²SCAN on 200 measured infrared and Raman lines of 41 crystals, half of the frequencies were within 1.6% and nine in ten within 7%, soft ones worst, but no intensity was compared with a measurement."}, "notes": ["By symmetry, the optical modes are 12Ag + 6Bg, seen in Raman spectra alone; and 5Au + 10Bu, seen in infrared spectra alone.", "Only a few kinds of bond are examined in naming a mode's motion, so it may also stretch others.", "The lines are at their harmonic, transverse frequencies. Stability away from Γ wasn't calculated. Intensities are areas, averaged over directions and for a mole of the formula as it's written. A relative one has the largest as 100, and is null where symmetry forbids the line. Brackets give the direction of the field that is absorbed. Only the main shares of the kinetic energy are given.", "The remaining notes are on the crystal's structure and ground state.", "r²SCAN puts Cu's and Ag's filled d levels too high, so such a compound's gap is typically 0.6 to 1.1 eV too narrow, and can close."], "structure": {"cell": {"a": 19.284, "b": 3.878, "c": 6.869, "beta": 97.23}, "sites": [["Cu", "4i", 0.0459, 0, 0.1596], ["Cu", "4i", 0.2899, 0, 0.5619], ["Zr", "4i", 0.3527, 0, 0.9558], ["Se", "4i", 0.0826, 0, 0.8311], ["Se", "4i", 0.2459, 0, 0.2188], ["Se", "4i", 0.4153, 0, 0.6468]], "relaxed_in": "r²SCAN", "starting_structure": "a calculated one, made by putting other elements into a structure from the Materials Project or the Crystallography Open Database and relaxing it with the learned potential PET-OMat"}, "values": {"infrared_active_lines": 15, "strongest_line_cm-1": 185, "its_intensity_km_per_mol": 403, "total_intensity_km_per_mol": 1097, "highest_polar_longitudinal_frequency_cm-1": 281, "lines": [{"frequency_cm-1": 46, "symmetry": "Bg", "relative_intensity": null, "raman_active": true, "kinetic_energy": "Se 48%, Cu 29%, Zr 23%"}, {"frequency_cm-1": 48, "symmetry": "Au (∥ b)", "relative_intensity": 0, "raman_active": false, "kinetic_energy": "Cu 86%"}, {"frequency_cm-1": 64, "symmetry": "Ag", "relative_intensity": null, "raman_active": true, "kinetic_energy": "Se 42%, Cu 29%, Zr 28%"}, {"frequency_cm-1": 65, "symmetry": "Bu (⊥ b)", "relative_intensity": 0, "raman_active": false, "kinetic_energy": "Cu 59%, Se 36%"}, {"frequency_cm-1": 77, "symmetry": "Ag", "relative_intensity": null, "raman_active": true, "kinetic_energy": "Cu 57%, Se 42%"}, {"frequency_cm-1": 86, "symmetry": "Au (∥ b)", "relative_intensity": 2, "raman_active": false, "kinetic_energy": "Se 56%, Cu 34%"}, {"frequency_cm-1": 89, "symmetry": "Bg", "relative_intensity": null, "raman_active": true, "kinetic_energy": "Se 49%, Cu 26%, Zr 25%"}, {"frequency_cm-1": 109, "symmetry": "Ag", "relative_intensity": null, "raman_active": true, "kinetic_energy": "Cu 58%, Se 37%"}, {"frequency_cm-1": 111, "symmetry": "Au (∥ b)", "relative_intensity": 54, "raman_active": false, "kinetic_energy": "Se 76%, Zr 20%"}, {"frequency_cm-1": 116, "symmetry": "Bu (⊥ b)", "relative_intensity": 1, "raman_active": false, "kinetic_energy": "Cu 64%, Se 34%"}, {"frequency_cm-1": 117, "symmetry": "Bg", "relative_intensity": null, "raman_active": true, "kinetic_energy": "Se 54%, Cu 40%"}, {"frequency_cm-1": 121, "symmetry": "Bu (⊥ b)", "relative_intensity": 0, "raman_active": false, "kinetic_energy": "Se 50%, Cu 37%"}, {"frequency_cm-1": 126, "symmetry": "Ag", "relative_intensity": null, "raman_active": true, "kinetic_energy": "Cu 38%, Se 36%, Zr 27%"}, {"frequency_cm-1": 137, "symmetry": "Ag", "relative_intensity": null, "raman_active": true, "kinetic_energy": "Se 53%, Cu 33%"}, {"frequency_cm-1": 141, "symmetry": "Bg", "relative_intensity": null, "raman_active": true, "kinetic_energy": "Cu 57%, Se 42%", "motion": "stretches Cu–Se"}, {"frequency_cm-1": 146, "symmetry": "Bu (⊥ b)", "relative_intensity": 3, "raman_active": false, "kinetic_energy": "Cu 40%, Se 37%, Zr 23%"}, {"frequency_cm-1": 153, "symmetry": "Ag", "relative_intensity": null, "raman_active": true, "kinetic_energy": "Cu 55%, Se 25%, Zr 20%"}, {"frequency_cm-1": 162, "symmetry": "Ag", "relative_intensity": null, "raman_active": true, "kinetic_energy": "Se 84%"}, {"frequency_cm-1": 180, "symmetry": "Bu (⊥ b)", "relative_intensity": 11, "raman_active": false, "kinetic_energy": "Se 67%, Cu 31%", "motion": "stretches Cu–Se"}, {"frequency_cm-1": 182, "symmetry": "Bu (⊥ b)", "relative_intensity": 10, "raman_active": false, "kinetic_energy": "Cu 48%, Se 47%", "motion": "stretches Cu–Se"}, {"frequency_cm-1": 183, "symmetry": "Ag", "relative_intensity": null, "raman_active": true, "kinetic_energy": "Se 65%, Cu 30%", "motion": "stretches Cu–Se"}, {"frequency_cm-1": 184, "symmetry": "Bg", "relative_intensity": null, "raman_active": true, "kinetic_energy": "Se 54%, Zr 44%"}, {"frequency_cm-1": 185, "symmetry": "Au (∥ b)", "relative_intensity": 100, "raman_active": false, "kinetic_energy": "Se 54%, Zr 46%"}, {"frequency_cm-1": 187, "symmetry": "Bu (⊥ b)", "relative_intensity": 7, "raman_active": false, "kinetic_energy": "Se 87%"}, {"frequency_cm-1": 193, "symmetry": "Bg", "relative_intensity": null, "raman_active": true, "kinetic_energy": "Se 53%, Cu 47%", "motion": "stretches Cu–Se"}, {"frequency_cm-1": 194, "symmetry": "Au (∥ b)", "relative_intensity": 1, "raman_active": false, "kinetic_energy": "Se 52%, Cu 48%", "motion": "stretches Cu–Se"}, {"frequency_cm-1": 196, "symmetry": "Ag", "relative_intensity": null, "raman_active": true, "kinetic_energy": "Se 76%, Cu 21%", "motion": "stretches Cu–Se"}, {"frequency_cm-1": 208, "symmetry": "Bu (⊥ b)", "relative_intensity": 14, "raman_active": false, "kinetic_energy": "Se 51%, Cu 47%", "motion": "stretches Cu–Se"}, {"frequency_cm-1": 220, "symmetry": "Ag", "relative_intensity": null, "raman_active": true, "kinetic_energy": "Se 50%, Cu 45%", "motion": "stretches Cu–Se"}, {"frequency_cm-1": 230, "symmetry": "Bu (⊥ b)", "relative_intensity": 41, "raman_active": false, "kinetic_energy": "Se 47%, Zr 46%"}, {"frequency_cm-1": 243, "symmetry": "Ag", "relative_intensity": null, "raman_active": true, "kinetic_energy": "Zr 49%, Se 44%"}, {"frequency_cm-1": 260, "symmetry": "Ag", "relative_intensity": null, "raman_active": true, "kinetic_energy": "Se 45%, Zr 38%, Cu 16%"}, {"frequency_cm-1": 272, "symmetry": "Bu (⊥ b)", "relative_intensity": 27, "raman_active": false, "kinetic_energy": "Zr 52%, Se 41%"}]}, "ground_state": {"method": "r²SCAN", "program": "dft", "energy_above_hull_meV_per_atom": 0, "magnetic_order": "none"}, "notes_on_the_results": {"notes": ["The Born charges, as means over directions and each element's atoms, are 0.60 for Cu, 4.20 for Zr and −1.80 for Se. A line's dipole needn't follow from the mean Born charges, since their principal values run from 0.14 to 1.09 for Cu, from 3.14 to 5.87 for Zr and from −3.23 to −0.69 for Se."]}, "run_times": {"this_property": ["r²SCAN DFPT Γ-point phonons, permittivity and Born charges with their ground state (12 atoms, 160 k-points, 270-point k-mesh for the density and further k-points of its own for the field's response): 2.5 min on 16 vCPUs (AMD EPYC)."]}}